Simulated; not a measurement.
{"formula": "BaAg2GeSe2S2", "space_group": "C2", "property": "infrared spectrum", "method": {"name": "r²SCAN+rVV10, from the harmonic vibrations at Γ and the Born charges, with the response to a field in r²SCAN", "program": "dft", "known_error": "In our tests of r²SCAN on 200 measured infrared and Raman lines of 41 crystals, half of the frequencies were within 1.6% and nine in ten within 7%, soft ones worst, but no intensity was compared with a measurement."}, "notes": ["By symmetry, the optical modes are 9A + 12B, seen in both Raman and infrared spectra.", "Only a few kinds of bond are examined in naming a mode's motion, so it may also stretch others.", "The lines are at their harmonic, transverse frequencies. Stability away from Γ wasn't calculated. Intensities are areas, averaged over directions and for a mole of the formula as it's written. A relative one has the largest as 100. Brackets give the direction of the field that is absorbed. Only the main shares of the kinetic energy are given.", "The remaining notes are on the crystal's structure and ground state.", "r²SCAN+rVV10 puts Cu's and Ag's filled d levels too high, so such a compound's gap is typically 0.6 to 1.1 eV too narrow, and can close."], "values": {"infrared_active_lines": 21, "strongest_line_cm-1": 385, "its_intensity_km_per_mol": 384, "total_intensity_km_per_mol": 1628, "highest_polar_longitudinal_frequency_cm-1": 405, "lines": [{"frequency_cm-1": 35, "symmetry": "B (⊥ b)", "relative_intensity": 3, "raman_active": true, "kinetic_energy": "Ag 70%"}, {"frequency_cm-1": 45, "symmetry": "B (⊥ b)", "relative_intensity": 2, "raman_active": true, "kinetic_energy": "Ba 46%, Ag 25%, Se 15%"}, {"frequency_cm-1": 50, "symmetry": "A (∥ b)", "relative_intensity": 1, "raman_active": true, "kinetic_energy": "Ag 65%, Ba 19%"}, {"frequency_cm-1": 55, "symmetry": "A (∥ b)", "relative_intensity": 0, "raman_active": true, "kinetic_energy": "Ag 99%"}, {"frequency_cm-1": 55, "symmetry": "B (⊥ b)", "relative_intensity": 2, "raman_active": true, "kinetic_energy": "Ag 47%, Ba 23%, Se 20%"}, {"frequency_cm-1": 76, "symmetry": "B (⊥ b)", "relative_intensity": 22, "raman_active": true, "kinetic_energy": "Ag 65%"}, {"frequency_cm-1": 93, "symmetry": "B (⊥ b)", "relative_intensity": 4, "raman_active": true, "kinetic_energy": "Ag 35%, Ge 25%, Se 18%"}, {"frequency_cm-1": 103, "symmetry": "A (∥ b)", "relative_intensity": 20, "raman_active": true, "kinetic_energy": "Ba 51%, Se 22%, Ge 18%"}, {"frequency_cm-1": 117, "symmetry": "B (⊥ b)", "relative_intensity": 17, "raman_active": true, "kinetic_energy": "Se 51%, Ba 39%"}, {"frequency_cm-1": 132, "symmetry": "A (∥ b)", "relative_intensity": 3, "raman_active": true, "kinetic_energy": "Se 77%"}, {"frequency_cm-1": 135, "symmetry": "B (⊥ b)", "relative_intensity": 8, "raman_active": true, "kinetic_energy": "Ge 27%, Se 24%, S 21%"}, {"frequency_cm-1": 157, "symmetry": "A (∥ b)", "relative_intensity": 0, "raman_active": true, "kinetic_energy": "Se 96%"}, {"frequency_cm-1": 161, "symmetry": "B (⊥ b)", "relative_intensity": 13, "raman_active": true, "kinetic_energy": "S 75%"}, {"frequency_cm-1": 193, "symmetry": "A (∥ b)", "relative_intensity": 25, "raman_active": true, "kinetic_energy": "S 82%"}, {"frequency_cm-1": 204, "symmetry": "B (⊥ b)", "relative_intensity": 22, "raman_active": true, "kinetic_energy": "Se 51%, Ag 41%"}, {"frequency_cm-1": 208, "symmetry": "A (∥ b)", "relative_intensity": 12, "raman_active": true, "kinetic_energy": "S 90%"}, {"frequency_cm-1": 241, "symmetry": "B (⊥ b)", "relative_intensity": 61, "raman_active": true, "kinetic_energy": "S 73%, Ag 19%"}, {"frequency_cm-1": 245, "symmetry": "A (∥ b)", "relative_intensity": 20, "raman_active": true, "kinetic_energy": "Se 51%, Ge 34%, S 15%", "motion": "stretches Ge–Se"}, {"frequency_cm-1": 278, "symmetry": "B (⊥ b)", "relative_intensity": 39, "raman_active": true, "kinetic_energy": "Ge 53%, Se 44%", "motion": "stretches Ge–Se"}, {"frequency_cm-1": 367, "symmetry": "A (∥ b)", "relative_intensity": 48, "raman_active": true, "kinetic_energy": "S 80%, Ge 20%", "motion": "stretches Ge–S"}, {"frequency_cm-1": 385, "symmetry": "B (⊥ b)", "relative_intensity": 100, "raman_active": true, "kinetic_energy": "S 68%, Ge 31%", "motion": "stretches Ge–S"}]}, "structure": {"cell": {"a": 9.76, "b": 8.09, "c": 6.895, "beta": 133.08}, "sites": [["Ag", "2a", 0, 0, 0], ["Ag", "2a", 0, 0.3772, 0], ["Ba", "2b", 0, 0.7031, 0.5], ["Ge", "2b", 0, 0.212, 0.5], ["Se", "4c", 0.1964, 0.0455, 0.8846], ["S", "4c", 0.1829, 0.3656, 0.489]], "relaxed_in": "r²SCAN+rVV10", "starting_structure": "a calculated one from the Open Quantum Materials Database"}, "ground_state": {"method": "r²SCAN+rVV10", "program": "dft", "energy_above_hull_meV_per_atom": 4, "magnetic_order": "none"}, "notes_on_the_results": {"notes": ["The Born charges, as means over directions and each element's atoms, are 1.07 for Ag, 2.80 for Ba, 2.78 for Ge, −1.79 for Se and −2.07 for S. A line's dipole needn't follow from the mean Born charges, since their principal values run from 0.48 to 1.46 for Ag, from −2.35 to −1.31 for Se and from −2.70 to −1.60 for S."]}, "run_times": {"this_property": ["r²SCAN+rVV10 finite-difference Γ-point phonons with their ground state (8 atoms, 192 k-points): 4.5 min on 16 vCPUs (Intel Xeon).", "r²SCAN DFPT permittivity and Born charges with their ground state (8 atoms, 192 k-points, further k-points of its own for the field's response): 98 s on 16 vCPUs (Intel Xeon).", "Together these used 98 vCPU-minutes."]}}